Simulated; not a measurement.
{"formula": "Zr3Al", "space_group": "Pm-3m", "property": "the elastic constants, and the bulk, shear and Young's moduli, in a hybrid", "method": {"name": "small strains in a hybrid, starting from the crystal as relaxed in r²SCAN0", "program": "dft", "run_in": "r²SCAN0", "as_run": ["The DFT code strained the relaxed crystal in r²SCAN0. Its stresses are corrected for a coarse k-mesh by runs of r²SCAN. r²SCAN has next to no gap there, so that correction is rough. With unscreened exchange a metal's shear constants may be further off."], "in_general": "The crystal is strained slightly along each independent direction, in the hybrid that relaxed it and its own magnetic order. Each cell's atoms are relaxed on a coarse k-mesh, and r²SCAN's change of stress on a fine one corrects for that, except in a magnetic or correlated insulator, or where a strain nearly closes r²SCAN's gap. The moduli are Hill's means at 0 K. The DFT code relaxes the crystal and each strained cell's atoms, and gives the stresses. Our own scripts combine them and fit the constants.", "caveats": ["Those differ slightly, which adds to the error of any difference between the runs, and can by itself fail a check."]}, "caution": "Some of these results are doubtful; see the notes after them.", "structure": {"cell": {"a": 4.368}, "sites": [["Zr", "3c", 0, 0.5, 0.5], ["Al", "1a", 0, 0, 0]], "relaxed_in": "r²SCAN0", "starting_structure": "a calculated one from the Materials Project"}, "values": {"bulk_modulus_in_GPa": 106, "shear_modulus_in_GPa": 63, "Young's_modulus_in_GPa": 157}, "notes_on_the_results": {"notes": ["The DFT code strained the relaxed crystal in r²SCAN0. Its stresses are corrected for a coarse k-mesh by runs of r²SCAN. r²SCAN has next to no gap there, so that correction is rough. With unscreened exchange a metal's shear constants may be further off.", "Elastic constants in GPa (atoms relaxed under strains of about 2%): C₁₁ = 170, C₁₂ = 73.2, C₄₄ = 74.7.", "A polycrystal, by Hill's mean: bulk modulus 106 GPa, shear modulus 62.9 GPa, Young's modulus 157 GPa, Poisson's ratio 0.25.", "With 500 k-points on the coarse mesh in place of 256, the bulk and shear moduli are 105 and 66.2 GPa, and single strains' stiffnesses move by up to 11%.", "Held at the hybrid's lattice and not its own, and with its atoms relaxed, r²SCAN gives a bulk modulus of 105 GPa and a shear modulus of 59.9 GPa."], "on_the_method": {"caveats": ["With 500 k-points on the coarse mesh in place of 256, the bulk and shear moduli are 105 and 66.2 GPa, and single strains' stiffnesses move by up to 11%."]}}, "run_times": {"this_calculation": ["r²SCAN relaxation in a fixed cell for the elastic constants, 3 runs (4 atoms, 17×17×17 k-mesh, 1 step): 3 to 18 s each on 16 vCPUs, summing to 31 s.", "r²SCAN0 relaxation in a fixed cell for the elastic constants, 2 runs (4 atoms, 256 k-points, 1 step): 72 to 80 s each on 16 vCPUs (Intel Xeon).", "r²SCAN single point for the elastic constants, 4 runs (4 atoms): from 6 s (256 k-points) to 9 s (500 k-points) on 4 vCPUs (AMD EPYC), summing to 29 s.", "r²SCAN single point for the elastic constants, 2 runs (4 atoms, 17×17×17 k-mesh): 5 to 10 s each on 16 vCPUs.", "r²SCAN0 single point for the elastic constants, 2 runs (4 atoms, 500 k-points): 67 to 73 s each on 16 vCPUs (Intel Xeon).", "Together these used 92 vCPU-minutes."]}}